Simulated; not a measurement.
{"series": "Sn on Si's site in different crystals, at a charge of 0, as a scatterer of heat", "what_changes": "the host, in order of its own conductivity", "about": "These values are gathered from the members' own records, and the series may have further members that aren't given here. A pair of members is compared in the methods that have both. The methods disagree on it if two put it in opposite orders, each by more than any stated margin, and it's otherwise too close to tell if one is within that margin. Signs are counted likewise. A percentage is null where the mean size is within the margin. Agreement between methods doesn't show that they're right.", "quantities": [{"quantity": "the thermal resistivity that 1e20 defects per cm³ add at 300 K, in m K/kW", "methods_and_checks": ["Each value is from VASP's force constants in that method, our T-matrix for one defect, and phono3py's Boltzmann equation, with our own sum over the three lowest branches. HSE06 and PBEsol take part of their force constants from r²SCAN, so the three aren't independent. Scattering by free carriers is left out, and for dopants that give them the measured added resistivity is typically four times r²SCAN's. For other impurities r²SCAN's is typically off by a factor of 1.6, either way. Both missed our pass mark of 1.5. Defects nearly always lower the conductivity, so the tally of signs says little here."], "members": [{"member": "ordered SiGe", "r²SCAN": 10.7, "HSE06": 9.99, "PBEsol": 11.0}, {"member": "Si", "r²SCAN": 7.81, "HSE06": 7.57, "PBEsol": 8.67}, {"member": "β-Si3N4", "note": "Our conductivity of pure β-Si3N4 is 1.5 to 2 times the measured one.", "r²SCAN": 8.81, "HSE06": 8.71, "PBEsol": 10.2}, {"member": "4H-SiC", "note": "It's at 2b (0.3333, 0.6667, 0.25).", "r²SCAN": 3.96, "HSE06": 3.9, "PBEsol": 4.22}, {"member": "3C-SiC", "r²SCAN": 3.23, "HSE06": 3.2, "PBEsol": 3.47}], "agreement": {"all methods": {"on_each_member's_sign": {"agree": 5, "disagree": 0}, "on_each_pair's_order": {"agree": 10, "disagree": 0}}, "HSE06 against r²SCAN": {"on_each_member's_sign": {"agree": 5, "disagree": 0}, "on_each_pair's_order": {"agree": 10, "disagree": 0}, "mean_difference": -0.228, "mean_absolute_difference_as_percent_of_the_mean_size": 3.3, "mean_absolute_difference_in_changes_between_members_as_percent_of_their_mean_size": 7.8}, "PBEsol against r²SCAN": {"on_each_member's_sign": {"agree": 5, "disagree": 0}, "on_each_pair's_order": {"agree": 10, "disagree": 0}, "mean_difference": 0.61, "mean_absolute_difference_as_percent_of_the_mean_size": 8.8, "mean_absolute_difference_in_changes_between_members_as_percent_of_their_mean_size": 14.7}}}, {"quantity": "the fall in the conductivity, as a mean over directions, at 300 K with 1e20 defects per cm³, in per cent", "methods_and_checks": ["Each value is from VASP's force constants in that method, our T-matrix for one defect, and phono3py's Boltzmann equation, with our own sum over the three lowest branches. HSE06 and PBEsol take part of their force constants from r²SCAN, so the three aren't independent. Scattering by free carriers is left out, and for dopants that give them the measured added resistivity is typically four times r²SCAN's. For other impurities r²SCAN's is typically off by a factor of 1.6, either way. Both missed our pass mark of 1.5. Defects nearly always lower the conductivity, so the tally of signs says little here."], "members": [{"member": "ordered SiGe", "r²SCAN": 57.8, "HSE06": 57.1, "PBEsol": 54.2}, {"member": "Si", "r²SCAN": 55.4, "HSE06": 55.9, "PBEsol": 52.5}, {"member": "β-Si3N4", "note": "Our conductivity of pure β-Si3N4 is 1.5 to 2 times the measured one.", "r²SCAN": 64.7, "HSE06": 64.4, "PBEsol": 62.6}, {"member": "4H-SiC", "note": "It's at 2b (0.3333, 0.6667, 0.25).", "r²SCAN": 62.0, "HSE06": 63.9, "PBEsol": 63.6}, {"member": "3C-SiC", "r²SCAN": 60.7, "HSE06": 62.3, "PBEsol": 61.7}], "agreement": {"margin": 1.0, "all methods": {"on_each_member's_sign": {"agree": 5, "disagree": 0}, "on_each_pair's_order": {"agree": 8, "disagree": 0, "too_close_to_tell": 2}}, "HSE06 against r²SCAN": {"on_each_member's_sign": {"agree": 5, "disagree": 0}, "on_each_pair's_order": {"agree": 9, "disagree": 0, "too_close_to_tell": 1}, "mean_difference": 0.6, "mean_absolute_difference_as_percent_of_the_mean_size": 1.7, "mean_absolute_difference_in_changes_between_members_as_percent_of_their_mean_size": 31.1}, "PBEsol against r²SCAN": {"on_each_member's_sign": {"agree": 5, "disagree": 0}, "on_each_pair's_order": {"agree": 8, "disagree": 0, "too_close_to_tell": 2}, "mean_difference": -1.2, "mean_absolute_difference_as_percent_of_the_mean_size": 3.7, "mean_absolute_difference_in_changes_between_members_as_percent_of_their_mean_size": 62.7}}}, {"quantity": "the guest's mean stiffness against being moved alone, as a change in per cent from that of the atom that it replaces", "methods_and_checks": ["Each value is from VASP's force constants in that method, our T-matrix for one defect, and phono3py's Boltzmann equation, with our own sum over the three lowest branches. HSE06 and PBEsol take part of their force constants from r²SCAN, so the three aren't independent. Scattering by free carriers is left out, and for dopants that give them the measured added resistivity is typically four times r²SCAN's. For other impurities r²SCAN's is typically off by a factor of 1.6, either way. Both missed our pass mark of 1.5."], "members": [{"member": "ordered SiGe", "r²SCAN": -6.0, "HSE06": -6.0, "PBEsol": -6.0}, {"member": "Si", "r²SCAN": -7.0, "HSE06": -8.0, "PBEsol": -9.0}, {"member": "β-Si3N4", "note": "Our conductivity of pure β-Si3N4 is 1.5 to 2 times the measured one.", "r²SCAN": -11.0, "HSE06": -11.0, "PBEsol": -13.0}, {"member": "4H-SiC", "note": "It's at 2b (0.3333, 0.6667, 0.25).", "r²SCAN": -2.0, "HSE06": -2.0, "PBEsol": -3.0}, {"member": "3C-SiC", "r²SCAN": -3.0, "HSE06": -4.0, "PBEsol": -5.0}], "agreement": {"margin": 2.0, "all methods": {"on_each_member's_sign": {"agree": 4, "disagree": 0, "too_close_to_tell": 1}, "on_each_pair's_order": {"agree": 7, "disagree": 0, "too_close_to_tell": 3}}, "HSE06 against r²SCAN": {"on_each_member's_sign": {"agree": 4, "disagree": 0, "too_close_to_tell": 1}, "on_each_pair's_order": {"agree": 7, "disagree": 0, "too_close_to_tell": 3}, "mean_difference": -0.4, "mean_absolute_difference_as_percent_of_the_mean_size": 6.9, "mean_absolute_difference_in_changes_between_members_as_percent_of_their_mean_size": 13.6}, "PBEsol against r²SCAN": {"on_each_member's_sign": {"agree": 4, "disagree": 0, "too_close_to_tell": 1}, "on_each_pair's_order": {"agree": 7, "disagree": 0, "too_close_to_tell": 3}, "mean_difference": -1.4, "mean_absolute_difference_as_percent_of_the_mean_size": 24.1, "mean_absolute_difference_in_changes_between_members_as_percent_of_their_mean_size": 22.7}}}]}